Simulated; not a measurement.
{"formula": "Sr2InMoO6", "space_group": "I4/mmm", "property": "relaxed structure and formation energy", "method": {"name": "r²SCAN+U (U = 2.7 eV on Mo)", "program": "dft", "known_error": "On oxides and halides with a U in our tests, it missed measured formation enthalpies by 0.03 eV per atom and volumes by 1% on average. Its competing phases and elements may have used any of our builds. Put on one zero, their energies agreed within 0.13 meV per atom in nine of ten, but about one magnetic run in fifty ended in another state."}, "notes": ["The hull is built from a list of measured and predicted phases of these elements, in the same method. Most of those were relaxed by a learned potential and then loosely by DFT, which in a few left the potential's cell as it was.", "The energies of the metals with a U, and of O₂, F₂ and Cl₂, each have a shift that is fitted to measured formation enthalpies.", "A label such as O1 counts that element's sites, in the structure's order.", "Our list of phases has no other structure of this formula, so none was compared.", "Its gap is called direct or indirect in the zone of the magnetic cell, which is twice as large as the crystal's primitive cell and folds its bands.", "The gap in r²SCAN+U may be too narrow, but a U on Mo or W can also open a gap in a crystal that is really a metal.", "r²SCAN+U can choose the wrong magnetic order, or give one to a crystal that really has none.", "A U can give moments to a compound with one d electron that really has none, as it does the metal SrVO₃, and VO₂, whose ions really pair."], "caution": "Some of these results are doubtful; see the notes after them.", "structure": {"cell": {"a": 5.798, "c": 8.01}, "sites": [["Sr", "4d", 0, 0.5, 0.25], ["In", "2a", 0, 0, 0], ["Mo", "2b", 0, 0, 0.5], ["O", "4e", 0, 0, 0.2642], ["O", "8h", 0.2572, 0.2572, 0]], "relaxed_in": "r²SCAN+U (U = 2.7 eV on Mo)", "before_relaxation": {"source": "a calculated one from the Alexandria database", "space_group": "I4/mmm", "cell": {"a": 5.873, "c": 8.13}, "sites": [["Sr", "4d", 0, 0.5, 0.25], ["In", "2a", 0, 0, 0], ["Mo", "2b", 0, 0, 0.5], ["O", "4e", 0, 0, 0.2632], ["O", "8h", 0.2569, 0.2569, 0]]}}, "values": {"formation_energy_eV_per_atom": -2.541, "energy_above_hull_meV_per_atom": 48, "band_gap_eV": 1.19, "gap_is_direct": true, "least_direct_gap_eV": 1.19, "density_g_per_cm3": 5.95, "volume_Å3_per_atom": 13.46, "magnetic_order": "antiferromagnetic", "kind_of_order_is_decided_in_this_method": true, "net_moment_μB_per_formula_unit": 0.0, "dimensions_of_bonding": 3, "is_polar": false, "nearest_neighbours_Å": {"Mo–O": 1.89, "In–O": 2.11, "Sr–O": 2.87}, "neighbours": {"Sr": "12 O (8 at 2.87 and 4 at 2.90 Å) [SrO₁₂ cuboctahedron]", "In": "6 O (4 at 2.11 and 2 at 2.12 Å) [InO₆ octahedron]", "Mo": "6 O (2 at 1.89 and 4 at 1.99 Å) [MoO₆ octahedron]", "O1": "1 Mo at 1.89 Å, 1 In at 2.12 Å (Mo–O–In 180°) and 4 Sr at 2.90 Å", "O2": "1 Mo at 1.99 Å, 1 In at 2.11 Å (Mo–O–In 180°) and 4 Sr at 2.87 Å"}, "shortest_distances_of_other_pairs_Å": {"Sr–In": 3.52, "Sr–Mo": 3.52}, "lowest_mixture_of_other_formulas": [{"formula": "SrIn2O4", "space_group": "Pnma", "share_of_atoms": 0.35, "formation_energy_eV_per_atom": -2.327, "structure_is_from": "the Materials Project"}, {"formula": "Sr4Mo3O10", "space_group": "Pbca", "share_of_atoms": 0.283, "formation_energy_eV_per_atom": -2.695, "structure_is_by_analogy": true}, {"formula": "SrMoO4", "space_group": "I4_1/a", "share_of_atoms": 0.2, "formation_energy_eV_per_atom": -2.678, "structure_is_from": "the Materials Project"}, {"formula": "Sr3MoO6", "space_group": "P1", "share_of_atoms": 0.167, "formation_energy_eV_per_atom": -2.848, "structure_is_by_analogy": true}], "energy_above_that_mixture_meV_per_atom": 48}, "notes_on_the_results": {"notes": ["DFT reaches this structure both by itself and after a learned potential has taken the relaxation's first steps. No distortion of lower symmetry was looked for, except any that an order of spins or orbitals brings, so the crystal may be unstable against one.", "Through its 12 O, Sr shares faces with 6 Sr, 4 In and 4 Mo, and corners with 12 Sr. Through its 6 O, In shares faces with 8 Sr, and corners with 6 Mo. Through its 6 O, Mo shares faces with 8 Sr, and corners with 6 In.", "The formation energy is relative to fcc Sr (ferromagnetic in r²SCAN, unlike the real metal; the moments lower that metal by about 8 meV per Sr atom), tetragonal In, Mo's fitted energy and O₂'s fitted energy.", "Occupations of the d shells' natural orbitals, out of 1 for each spin, with U = 2.7 eV on Mo: Mo, majority 0.98, 0.41, 0.37, 0.34 × 2 and minority 0.38, 0.37, 0.30 × 2, 0.25.", "The electrons with a U may settle in several states, and this is the lowest that a search found in this cell."]}, "run_times": {"relaxation_and_ground_state": ["The learned potential PET-MAD, first guess at the structure, which DFT may not use (10 atoms): 15 s on 4 vCPUs (AMD EPYC).", "r²SCAN+U single point, 13 runs: from 7 s (10 atoms, 75 k-points, spin-polarised) to 23 s (10 atoms, 8×8×8 k-mesh, spin-polarised) on 4 vCPUs, summing to 2.5 min.", "r²SCAN+U single point (20 atoms, 64 k-points, spin-polarised, light settings): 7 s on 16 vCPUs (AMD EPYC).", "r²SCAN+U search for the lowest filling of the orbitals, 3 runs (spin-polarised, light settings): from 15 s (20 atoms, 8 k-points) to 56 s (10 atoms, 16 k-points) on 4 vCPUs (Intel Xeon), summing to 2.1 min.", "r²SCAN+U relaxation, 2 runs (10 atoms, spin-polarised): 16 s (75 k-points, 6 steps) and 21 s (5×5×5 k-mesh, 7 steps) on 4 vCPUs (Intel Xeon).", "r²SCAN+U relaxation, 3 runs (spin-polarised): from 8 s (10 atoms, 7×7×7 k-mesh, 2 steps) to 30 s (20 atoms, 192 k-points, 5 steps) on 16 vCPUs (Intel Xeon), summing to 47 s.", "r²SCAN+U single point with band energies, 3 runs (20 atoms, 192 k-points, spin-polarised): from 14 s (bands at 17 k-points) to 30 s (bands at 58 k-points) on 16 vCPUs, summing to 60 s.", "Together these used 52 vCPU-minutes."]}}